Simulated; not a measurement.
{"formula": "BiInS3", "space_group": "Pnma", "property": "Bader charges", "method": {"name": "r²SCAN+rVV10, with Bader's analysis of the density", "program": "our DFT code", "known_error": "In our tests on over 100 crystals, our DFT code's and VASP's mean charges of an element differed by 0.01 e in the median, and by about 0.3 e at most, in perchlorates, where our DFT code's match a calculation with all the electrons."}, "notes": ["Sites are numbered by element in the order of the structure's list, and are given only where an element's atoms differ by 0.05 e or more.", "A Bader charge is not an oxidation state: in a salt it's usually smaller, and in an alloy it also counts how the atoms share the space.", "Our own script averages the atoms' charges, and gives any maximum of the density on a bond between two like atoms of a non-metal or metalloid to those atoms.", "The values leave out spin–orbit coupling.", "The remaining notes are on the crystal's structure and ground state.", "Without spin–orbit coupling, the gap in r²SCAN+rVV10 of a compound of Pb, Bi or Po can be far wider than the real one, as it is in PbTe and Bi₂Te₃.", "With spin–orbit coupling a gap in r²SCAN+rVV10 is usually too narrow, so it needn't be nearer the real one than the gap without."], "caution": "The crystal's structure or ground state is in some doubt; see the notes after the results.", "values": {"mean_charges_e": {"Bi": 1.35, "In": 1.44, "S": -0.93}, "charges_of_unlike_sites_e": {"S1": -0.97, "S2": -0.85, "S3": -0.96}, "mean_basin_volumes_Å3": {"Bi": 23.6, "In": 15.1, "S": 26.9}}, "structure": {"cell": {"a": 9.333, "b": 3.903, "c": 13.11}, "sites": [["Bi", "4c", 0.0166, 0.25, 0.155], ["In", "4c", 0.1571, 0.25, 0.5428], ["S", "4c", 0.1605, 0.25, 0.9776], ["S", "4c", 0.3053, 0.25, 0.7094], ["S", "4c", 0.4965, 0.25, 0.1153]], "relaxed_in": "r²SCAN+rVV10", "starting_structure": "a calculated one from the Alexandria database"}, "ground_state": {"method": "r²SCAN+rVV10", "program": "our DFT code", "energy_above_hull_meV_per_atom": 0, "magnetic_order": "none"}, "notes_on_the_results": {"notes": ["The remaining notes are on the crystal's structure and ground state.", "Learned potentials relaxed some other structures of this formula and put them higher, and DFT didn't calculate them, so one may still be lower."]}, "run_times": {"this_property": ["Our DFT code, r²SCAN+rVV10 single point with Bader charges (20 atoms, 84 k-points): 19 s on 16 vCPUs (AMD EPYC)."]}}